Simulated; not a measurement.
{"formula": "MgS", "space_group": "R3m", "property": "infrared spectrum", "method": {"name": "r²SCAN, from the harmonic vibrations at Γ and the Born charges", "program": "dft", "known_error": "In our tests of r²SCAN on 200 measured infrared and Raman lines of 41 crystals, half of the frequencies were within 1.6% and nine in ten within 7%, soft ones worst, but no intensity was compared with a measurement."}, "notes": ["By symmetry, the optical modes are 5A1 + 5E, seen in both Raman and infrared spectra.", "Only a few kinds of bond are examined in naming a mode's motion, so it may also stretch others.", "The lines are at their harmonic, transverse frequencies. Stability away from Γ wasn't calculated. Intensities are areas, averaged over directions and for a mole of the formula as it's written. A relative one has the largest as 100. Brackets give the direction of the field that is absorbed. Only the main shares of the kinetic energy are given.", "The remaining notes are on the crystal's structure and ground state.", "The gap in r²SCAN is typically 20 to 30% too narrow, by our tests."], "values": {"infrared_active_lines": 10, "strongest_line_cm-1": 339, "its_intensity_km_per_mol": 458, "total_intensity_km_per_mol": 764, "highest_polar_longitudinal_frequency_cm-1": 435, "lines": [{"frequency_cm-1": 79, "symmetry": "E (⊥ c)", "relative_intensity": 0, "raman_active": true, "kinetic_energy": "S 56%, Mg 44%"}, {"frequency_cm-1": 82, "symmetry": "E (⊥ c)", "relative_intensity": 0, "raman_active": true, "kinetic_energy": "S 56%, Mg 44%"}, {"frequency_cm-1": 215, "symmetry": "A1 (∥ c)", "relative_intensity": 0, "raman_active": true, "kinetic_energy": "S 60%, Mg 40%"}, {"frequency_cm-1": 219, "symmetry": "A1 (∥ c)", "relative_intensity": 0, "raman_active": true, "kinetic_energy": "S 60%, Mg 40%"}, {"frequency_cm-1": 327, "symmetry": "A1 (∥ c)", "relative_intensity": 57, "raman_active": true, "kinetic_energy": "Mg 57%, S 43%", "motion": "stretches Mg–S"}, {"frequency_cm-1": 333, "symmetry": "E (⊥ c)", "relative_intensity": 9, "raman_active": true, "kinetic_energy": "Mg 56%, S 44%", "motion": "stretches Mg–S"}, {"frequency_cm-1": 335, "symmetry": "E (⊥ c)", "relative_intensity": 0, "raman_active": true, "kinetic_energy": "Mg 56%, S 44%", "motion": "stretches Mg–S"}, {"frequency_cm-1": 339, "symmetry": "E (⊥ c)", "relative_intensity": 100, "raman_active": true, "kinetic_energy": "Mg 57%, S 43%", "motion": "stretches Mg–S"}, {"frequency_cm-1": 374, "symmetry": "A1 (∥ c)", "relative_intensity": 0, "raman_active": true, "kinetic_energy": "Mg 60%, S 40%", "motion": "stretches Mg–S"}, {"frequency_cm-1": 378, "symmetry": "A1 (∥ c)", "relative_intensity": 0, "raman_active": true, "kinetic_energy": "Mg 61%, S 39%", "motion": "stretches Mg–S"}]}, "measured": ["Measured on MgS (NaCl type, Fm-3m): zone-centre LO phonon 430 cm⁻¹."], "structure": {"cell": {"a": 4.019, "c": 29.198}, "sites": [["Mg", "3a", 0, 0, 0], ["Mg", "3a", 0, 0, 0.2217], ["Mg", "3a", 0, 0, 0.4442], ["S", "3a", 0, 0, 0.084], ["S", "3a", 0, 0, 0.306], ["S", "3a", 0, 0, 0.5282]], "relaxed_in": "r²SCAN", "starting_structure": "a calculated one from the Alexandria database"}, "ground_state": {"method": "r²SCAN", "program": "dft", "energy_above_hull_meV_per_atom": 26, "magnetic_order": "none"}, "notes_on_the_results": {"notes": ["The Born charges, as means over directions and each element's atoms, are 1.90 for Mg and −1.90 for S.", "The remaining notes are on the crystal's structure and ground state.", "The crystal lies 26 meV per atom above another structure of this formula, a measured one (COD 9008672) in space group Fm-3m."]}, "run_times": {"this_property": ["r²SCAN DFPT Γ-point phonons, permittivity and Born charges with their ground state (6 atoms, 100 k-points, further k-points of its own for the field's response): 11 s on 16 vCPUs (AMD EPYC)."]}}